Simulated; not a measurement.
{"formula": "Ba2FeAs2O6", "space_group": "C2/m", "property": "electric field gradients and quadrupole couplings", "method": {"name": "r²SCAN+U (U = 2.5 eV on Fe)", "program": "dft", "known_error": "In our tests on 74 crystals, none a known magnet or with a U, 83 quadrupole couplings lay typically 10% from the measured ones, but small ones can be far off, and in four salts with nearly degenerate d orbitals Fe's Mössbauer splittings were mostly 1.6 to 3 times too large."}, "notes": ["The gradients are for atoms at rest. Vzz is the tensor's principal value of largest size. A coupling is the size of eQVzz/h, for the isotope's tabulated quadrupole moment Q (Stone, IAEA, INDC(NDS)-0833, 2021). A site's number counts its element's sites in the structure's order.", "The gradients are those of the magnetic state, whose order, uneven filling of the orbitals or slight distortion can give a site a gradient or an asymmetry that the structure's symmetry forbids. Where it makes a site's atoms differ, the largest is given. An NQR line leaves out the hyperfine field of that order, which would split it.", "The remaining notes are on the crystal's structure and ground state.", "In our tests on oxides, the gap in r²SCAN with a U missed measured ones by 0.5 eV on average, and was about as often too wide as too narrow.", "r²SCAN+U can choose the wrong magnetic order, or give one to a crystal that really has none."], "caution": "The crystal's structure or ground state is in some doubt; see the notes after the results.", "structure": {"cell": {"a": 9.81, "b": 5.851, "c": 6.961, "beta": 92.38}, "sites": [["Ba", "4i", 0.3293, 0, 0.8286], ["Fe", "2a", 0, 0, 0], ["As", "4i", 0.3354, 0, 0.299], ["O", "4i", 0.1759, 0, 0.1693], ["O", "8j", 0.0888, 0.2728, 0.823]], "relaxed_in": "r²SCAN+U (U = 2.5 eV on Fe)", "starting_structure": "a calculated one from the Alexandria database"}, "values": {"sites": {"Ba": {"Vzz_1e21_V_per_m2": 10.3, "asymmetry": 0.35, "isotope": "137Ba", "quadrupole_coupling_size_MHz": 58.8, "highest_NQR_line_MHz": 30.0}, "Fe": {"Vzz_1e21_V_per_m2": 16.1, "asymmetry": 0.22}, "As": {"Vzz_1e21_V_per_m2": -25.0, "asymmetry": 0.12, "Vzz_axis": "along c", "isotope": "75As", "quadrupole_coupling_size_MHz": 188, "highest_NQR_line_MHz": 94.3}, "O1": {"Vzz_1e21_V_per_m2": 10.5, "asymmetry": 0.2, "isotope": "17O", "quadrupole_coupling_size_MHz": 6.48, "highest_NQR_line_MHz": 1.93}, "O2": {"Vzz_1e21_V_per_m2": 10.5, "asymmetry": 0.15, "isotope": "17O", "quadrupole_coupling_size_MHz": 6.49, "highest_NQR_line_MHz": 1.94}}}, "ground_state": {"method": "r²SCAN+U", "program": "dft", "energy_above_hull_meV_per_atom": 111, "magnetic_order": "ferromagnetic", "kind_of_order_is_decided_in_this_method": false}, "notes_on_the_results": {"notes": ["By Löwdin's projections, As's p orbital along the axis of Vzz holds 1.06 electrons, and the two across it 0.62 each on average. These counts move charge from anions to cations, so they compare only between sites with like neighbours, and to about 0.03 electron. In our tests such counts followed large changes of a gradient, but not always those of about 10%.", "The remaining notes are on the crystal's structure and ground state.", "The magnetic order is undecided, since the lowest states are too close to rank with confidence.", "The electrons with a U may settle in several states, and this is the lowest that a search found in this cell."]}, "run_times": {"this_property": ["r²SCAN+U single point with electric field gradients (11 atoms, 192 k-points, spin-polarised): 24 s on 16 vCPUs (AMD EPYC).", "r²SCAN+U single point (11 atoms, 192 k-points, spin-polarised): 35 s on 16 vCPUs (AMD EPYC).", "Together these used 16 vCPU-minutes."]}}